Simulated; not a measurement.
{"formula": "Ca3MgBr2Cl6", "space_group": "C2/m", "property": "refractive index and optical absorption", "method": {"name": "r²SCAN+rVV10 by independent particles, moved to HSE06's gap, without excitons, local fields, phonons or spin–orbit coupling", "program": "dft", "known_error": "In our tests on 54 crystals with direct gaps over 1.2 eV, it missed the refractive index measured below the gap by 3% on average, while Abbe numbers were about a quarter too high, and absorption near the edge was often only half the measured."}, "notes": ["The onsets rest on HSE06's gap, which is too narrow in such halides, and leave out excitons, which lower a real edge and so take back part of that error. In our tests on five, that gap lay from 1.5 eV under the measured edge of absorption to 0.3 above it.", "The remaining notes are on the crystal's structure and ground state.", "The gap of a halide in r²SCAN+rVV10 is typically 25 to 35% too narrow, by our tests."], "caution": "Some of these results are doubtful; see the notes after them.", "structure": {"cell": {"a": 13.63, "b": 7.831, "c": 6.094, "beta": 92.88}, "sites": [["Ca", "2a", 0, 0, 0], ["Ca", "4f", 0.25, 0.25, 0.5], ["Mg", "2d", 0, 0.5, 0.5], ["Br", "4i", 0.1817, 0, 0.7924], ["Cl", "4i", 0.3421, 0, 0.2788], ["Cl", "8j", 0.0728, 0.2621, 0.2673]], "relaxed_in": "r²SCAN+rVV10", "starting_structure": "a calculated one from the Alexandria database"}, "values": {"refractive_index_at_long_wavelengths": 1.71, "electronic_permittivity": 2.93, "refractive_index_at_589_nm": 1.73, "refractive_index_at_589_nm_by_polarisation": {"at 30° from c": 1.72, "along b": 1.74, "at 27° from a": 1.75}, "birefringence_at_long_wavelengths": 0.03, "birefringence_at_589_nm": 0.033, "abbe_number": 43, "onset_of_direct_absorption_at_1_per_μm_eV": 6.16, "onset_above_band_gap_eV": 0.26, "onset_of_direct_absorption_at_10_per_μm_eV": 6.97, "direct_absorption_at_589_nm_per_μm": 0, "efficiency_of_an_ideal_solar_cell_0.5_μm_thick_by_direct_absorption_percent": 0.0}, "ground_state": {"method": "r²SCAN+rVV10", "program": "dft", "energy_above_hull_meV_per_atom": 37, "magnetic_order": "none"}, "notes_on_the_results": {"notes": ["Every transition is moved up by 0.82 eV, which makes the least direct gap 5.89 eV, as in HSE06. That is also its band gap.", "The transition across r²SCAN+rVV10's least direct gap, at Γ, is weak: its Kane energy 2|p|²/m is 0.57 eV, as a mean over polarisations. The first transition at that point whose mean Kane energy is 1 eV or more lies 0.98 eV higher.", "Some polarisation reaches 1 per μm at 5.96 eV, and at 6.82 eV all of them do, a spread of 0.86 eV. The first polarisation lies along c and the last at 26° from a, 67° apart.", "Up to 13 eV, the mean ε₂, smoothed by 0.1 eV, has a peak of 4.5 at 9.8 eV.", "Spin–orbit coupling, which is left out, narrows the band gap by 0.06 eV, and may move the onsets by as much."]}, "run_times": {"this_property": ["HSE06 single point with band energies (12 atoms, 18 k-points, bands at 5 k-points): 20 s on 16 vCPUs (Intel Xeon).", "r²SCAN+rVV10 single point with independent-particle optics (12 atoms, 48 k-points, 24-point k-mesh for the optics, 122 bands, k·p interpolation between the k-points): 76 s on 4 vCPUs (Intel Xeon).", "r²SCAN+rVV10 single point with independent-particle optics (12 atoms, 48 k-points, 1 k-point for the optics, 48 empty bands): 38 s on 4 vCPUs (Intel Xeon).", "Together these used 13 vCPU-minutes."]}}